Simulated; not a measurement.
{"formula": "Ag2InTe3", "space_group": "Cc", "property": "relaxed structure and formation energy", "method": {"name": "r²SCAN+rVV10", "program": "dft", "known_error": "On compounds with a large volume per atom in our tests, it missed measured formation enthalpies by 0.06 eV per atom and volumes by 1.7% on average. Its competing phases and elements may have used one too. Put on one zero, their energies agreed within 0.13 meV per atom in nine of ten, but about one magnetic run in fifty ended in another state."}, "notes": ["A learned potential took the relaxation's first steps, and DFT finished it. No distortion of lower symmetry was looked for, except any that an order of spins or orbitals brings, so the crystal may be unstable against one.", "The values with spin–orbit coupling rest on a further run, with no atom moved. All the others leave it out.", "The hull is built from a list of measured and predicted phases of these elements, in the same method. Most of those were relaxed by a learned potential and then loosely by DFT, which in a few left the potential's cell as it was.", "In our tests the cohesive energies of 22 transition metals missed by 0.4 eV per atom on average, and a compound carries its elements' errors in proportion.", "The states at the Fermi level are averaged over about 0.1 eV.", "A label such as Ag1 counts that element's sites, in the structure's order.", "The formation energy is relative to fcc Ag, fcc In and trigonal Te.", "Our list of phases has no other structure of this formula, so none was compared."], "structure": {"cell": {"a": 7.84, "b": 13.527, "c": 7.717, "beta": 108.72}, "sites": [["Ag", "4a", 0, 0.0818, 0], ["Ag", "4a", 0.0113, 0.2522, 0.5018], ["In", "4a", 0.0159, 0.4131, 0.0125], ["Te", "4a", 0.3744, 0.0845, 0.126], ["Te", "4a", 0.3781, 0.2546, 0.6298], ["Te", "4a", 0.3901, 0.4141, 0.1281]], "relaxed_in": "r²SCAN+rVV10", "before_relaxation": {"source": "a calculated one from the Alexandria database", "space_group": "Cc", "cell": {"a": 7.948, "b": 13.756, "c": 7.856, "beta": 109.31}, "sites": [["Ag", "4a", 0, 0.0822, 0], ["Ag", "4a", 0.0109, 0.2515, 0.5024], ["In", "4a", 0.0159, 0.4136, 0.0128], ["Te", "4a", 0.3758, 0.0851, 0.1255], ["Te", "4a", 0.38, 0.2547, 0.6296], ["Te", "4a", 0.392, 0.4147, 0.1282]]}}, "values": {"formation_energy_eV_per_atom": -0.181, "energy_above_hull_meV_per_atom": 56, "cohesive_energy_eV_per_atom": 2.93, "band_gap_eV": 0.0, "states_at_fermi_level_per_eV_per_atom": 0.47, "unenhanced_sommerfeld_coefficient_mJ_per_K2_per_mol_of_atoms": 1.1, "density_g_per_cm3": 6.11, "volume_Å3_per_atom": 32.3, "magnetic_order": "none", "formation_energy_with_spin_orbit_eV_per_atom": -0.182, "band_gap_with_spin_orbit_eV": 0.0, "states_at_fermi_level_with_spin_orbit_per_eV_per_atom": 0.44, "dimensions_of_bonding": 3, "is_polar": true, "nearest_neighbours_Å": {"Ag–Te": 2.72, "In–Te": 2.78}, "neighbours": {"Ag1": "4 Te (2 at 2.72, 1 at 2.73 and 1 at 2.78 Å) [AgTe₄ tetrahedron]", "Ag2": "4 Te (2 at 2.72, 1 at 2.74 and 1 at 2.76 Å) [AgTe₄ tetrahedron]", "In": "4 Te (1 at 2.78, 1 at 2.79 and 2 at 2.83 Å) [InTe₄ tetrahedron, angles 105 to 112°]", "Te1": "2 Ag at 2.76 and 2.78 Å and 2 In at 2.83 Å", "Te2": "3 Ag (2 at 2.72 and 1 at 2.73 Å) and 1 In at 2.79 Å", "Te3": "3 Ag (2 at 2.72 and 1 at 2.74 Å) and 1 In at 2.78 Å"}, "lowest_mixture_of_other_formulas": [{"formula": "AgInTe2", "space_group": "I-42d", "share_of_atoms": 0.667, "formation_energy_eV_per_atom": -0.325, "structure_is_from": "the Materials Project"}, {"formula": "Ag2Te", "space_group": "P2_1/c", "share_of_atoms": 0.25, "formation_energy_eV_per_atom": -0.081, "structure_is_from": "the Materials Project"}, {"formula": "Te", "share_of_atoms": 0.083}], "energy_above_that_mixture_meV_per_atom": 56}, "notes_on_the_results": {"notes": ["Through its 4 Te, each Ag shares corners with 7 Ag (Ag–Te–Ag 109 to 113°) and 5 In. Through its 4 Te, In shares corners with 10 Ag and 2 In (In–Te–In 106°).", "The relaxed crystal is itself among the listed phases, one from Alexandria.", "No lower state came from starting with parallel or opposed spins."]}, "run_times": {"relaxation_and_ground_state": ["The learned potential PET-MAD, first guess at the structure, which DFT may not use (12 atoms): 14 s on 4 vCPUs (AMD EPYC).", "r²SCAN+rVV10 single point (12 atoms, 3×3×3 k-mesh, spin-polarised): 33 s on 4 vCPUs (AMD EPYC).", "r²SCAN+rVV10 single point, 11 runs: from 10 s (12 atoms, 96 k-points, light settings) to 44 s (12 atoms, 100 k-points, spin-polarised, light settings) on 16 vCPUs (AMD EPYC), summing to 5.3 min.", "r²SCAN+rVV10 relaxation (12 atoms, 96 k-points, 5 steps): 29 s on 16 vCPUs (AMD EPYC).", "r²SCAN+rVV10 single point with band energies (12 atoms, 5×5×5 k-mesh, bands at 186 k-points): 36 s on 16 vCPUs (AMD EPYC).", "r²SCAN+rVV10 single point with density of states (12 atoms, 60 k-points, 480-point k-mesh for the density of states): 40 s on 16 vCPUs (AMD EPYC).", "r²SCAN+rVV10+SOC single point with density of states (12 atoms, 60 k-points, 480-point k-mesh for the density of states): 2.7 min on 16 vCPUs (AMD EPYC).", "Together these used 2.6 vCPU-hours."]}}